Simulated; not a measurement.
{"formula": "La4CoBi2", "space_group": "I4/mmm", "property": "magnetic ground state among collinear orders", "method": {"name": "r²SCAN+rVV10", "program": "dft", "known_error": "On metals with no moment on V to Ni or in an f shell in our tests, it told rightly whether a magnet has a net moment or is an antiferromagnet in 4 of 7, gave moments to 7 of 18 that have no magnetic order, and made weak magnets' moments several times too large. Its competing phases and elements may have used any of our builds. Put on one zero, their energies agreed within 0.13 meV per atom in nine of ten, but about one magnetic run in fifty ended in another state."}, "notes": ["The values with spin–orbit coupling rest on a further run, with no atom moved and the spins started along c. All the others leave it out.", "The polarisation is averaged over about 0.1 eV.", "r²SCAN puts the magnetic metals Cr, Fe and Co too low in energy beside many of their compounds, so one that has been made can seem unstable, most of all where that element is among its competing phases."], "caution": "Some of these results are doubtful; see the notes after them.", "structure": {"cell": {"a": 4.974, "c": 17.926}, "sites": [["La", "4c", 0, 0.5, 0], ["La", "4e", 0, 0, 0.1697], ["Co", "2a", 0, 0, 0], ["Bi", "4e", 0, 0, 0.3569]], "relaxed_in": "r²SCAN+rVV10", "starting_structure": "a calculated one from the Open Quantum Materials Database"}, "values": {"magnetic_order": "ferromagnetic", "kind_of_order_is_decided_in_this_method": false, "net_moment_μB_per_formula_unit": 0.27, "magnetisation_T": 0.014, "spin_polarisation_at_fermi_level_percent": 11, "with_spin_orbit": {"net_spin_moment_μB_per_formula_unit": 0.58}, "without_it_on_the_same_k_points": {"net_spin_moment_μB_per_formula_unit": 0.58}, "list_of_orders": [{"order": "parallel spins", "energy_meV_per_magnetic_atom": 0}, {"order": "no moments", "energy_meV_per_magnetic_atom": 1.4}]}, "ground_state": {"method": "r²SCAN+rVV10", "program": "dft", "energy_above_hull_meV_per_atom": 15}, "notes_on_the_results": {"notes": ["By their coarse meshes of k-points, the list's energies can be several meV off.", "The magnetic order is undecided, since the lowest states are too close to rank with confidence. The values are for one of them. The moment lies between the atoms. DFT often gives a metal weak moments that the real one lacks, so this one's may not be real.", "This is the lowest state found from seven collinear starts. The list's distances and energies, per La or Co atom, are from rougher runs with fewer k-points, on the structure relaxed from parallel spins. With the full k-points, and relaxed only where that promised a gain, the best other state lies 0.3 meV per La or Co atom higher.", "Its states at the Fermi level have no value with spin–orbit coupling, since the ground state and the further runs with it and without it don't all have the same net moment, which may or may not be the coupling's doing."]}}